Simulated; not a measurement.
{"formula": "La2WO6", "space_group": "P2_12_12_1", "property": "point defect", "of": {"defect": "interstitial La"}, "method": {"name": "DD-RSH-CAM supercell at one k-point, with the atoms held where r²SCAN left them after a search in PBEsol, and corrected for its size", "program": "VASP 6.6.1, with our DFT code for the band gap and the permittivities, and pydefect 0.10.1 for the correction"}, "notes": ["Charges from +3 to −1 were calculated, in a supercell of 144 atoms whose images lie 12.8 Å apart. There, at one mean-value k-point, away from Γ, VASP relaxed 14 defect structures with PBEsol, and then, with r²SCAN, the best at each charge that the defect held. A relaxation stops, often at its first step in the second functional, once it is predicted to gain under 4 meV more in the first or 8 meV in the second, and that gain is counted. One that runs out of steps may have up to 50 meV left. The size correction (after Kumagai and Oba) uses a static permittivity of 28 to 48 by axis.", "Where La has a partly filled d or f shell, its levels are less sure, since its structures and spins come from semilocal functionals, and a hybrid too can misplace such a shell.", "Each charge's spin was chosen at a k-point that splits degenerate levels, and in PBEsol unless another came close there, so a higher one may be the true one. Only its likeliest places were calculated, so a lower one may have been missed. Only the nearest neighbours are listed, so longer bonds may be left out.", "The remaining notes are on the crystal's structure and ground state.", "In a wide-gap oxide of Ti, V, Nb, Ta, Mo or W, the gap in r²SCAN is typically 0 to 15% below the measured edge of absorption, by our tests."], "caution": "Some of these results are doubtful; see the notes after them.", "values": {"host_band_gap_eV": 5.8, "stable_charges": null, "transition_levels": [{"charges": "+3/+2", "above_valence_band_eV": 3.92, "below_conduction_band_eV": 1.88}, {"charges": "+2/0", "above_valence_band_eV": null, "below_conduction_band_eV": null}]}, "structure": {"cell": {"a": 7.517, "b": 10.39, "c": 12.809}, "sites": [["La", "4a", 0.02, 0.2229, 0.4131], ["La", "4a", 0.0676, 0.0844, 0.9154], ["La", "4a", 0.2367, 0.0476, 0.1739], ["La", "4a", 0.2387, 0.5544, 0.3657], ["W", "4a", 0.0353, 0.3778, 0.1308], ["W", "4a", 0.051, 0.7287, 0.819], ["O", "4a", 0.0011, 0.2928, 0.8162], ["O", "4a", 0.0227, 0.5576, 0.7701], ["O", "4a", 0.0256, 0.2033, 0.081], ["O", "4a", 0.0286, 0.9433, 0.0704], ["O", "4a", 0.0496, 0.5451, 0.2069], ["O", "4a", 0.0986, 0.9474, 0.4814], ["O", "4a", 0.1514, 0.2485, 0.6107], ["O", "4a", 0.1746, 0.6571, 0.9351], ["O", "4a", 0.1747, 0.3042, 0.2485], ["O", "4a", 0.1768, 0.8821, 0.8505], ["O", "4a", 0.1788, 0.8518, 0.2943], ["O", "4a", 0.2509, 0.5897, 0.5556]], "relaxed_in": "r²SCAN", "starting_structure": "a calculated one from the Materials Project"}, "ground_state": {"method": "r²SCAN", "program": "our DFT code", "energy_above_hull_meV_per_atom": 7, "magnetic_order": "none"}, "notes_on_the_results": {"notes": ["VASP then ran DD-RSH-CAM on four of the defect's structures and on the perfect cell, with the atoms held. Those are the states that were stable in r²SCAN or might become so, with any other spin that lay lowest in PBEsol but that neither of the two could hold, and the hybrid hasn't tested any other charge. The valence-band top is the perfect cell's highest level, moved by r²SCAN's step from its k-point to the true top, and the gap of 5.8 eV is DD-RSH-CAM's by our DFT code. These values leave out spin–orbit coupling, which narrows the ground state's gap by 0.09 eV. DD-RSH-CAM's share of exact exchange falls from 100% at short range to 21% at long range, which is the inverse of the crystal's electronic permittivity, and is half way between at 0.3 Å. Where a band edge is made of d levels whose shell isn't full, DD-RSH-CAM's gap can be far too wide: by 1 to 3 eV in the monoxides from MnO to NiO (Liu et al., 2020, J. Phys.: Condens. Matter 32, 015502). In our tests it is 0.7 eV too wide in TiO₂, whose shell is empty, and in LiCoO₂, whose cobalt has no moment, it is 6.5 eV where HSE06 gives 4.2.", "At a charge of +1 it was run only without spin, between two states that have spin. So a lower state there may have been missed, and the level that skips it isn't settled.", "As the Fermi level rises through the gap, the defect's charge seems to go from +3 to +2, then 0. (+3/+2) lies 3.92 eV above the valence-band top and 1.88 eV below the conduction-band bottom. (+2/0) isn't settled, and came out 4.62 eV above the valence-band top and 1.18 eV below the conduction-band bottom. It takes more than one electron at once (negative U), and there the charge +1 lies 0.14 eV higher. No negative state was found to be stable in the gap.", "Counting from the valence-band top, the study from r²SCAN's energies, in HSE06's gap of 4.7 eV, has (+3/+2) at 3.49 eV; (+2/+1) at 3.98 eV; (+1/0) at 4.07 eV. That puts (+3/+2) 1.25 eV, (+2/+1) 0.77 eV and (+1/0) 0.67 eV below HSE06's conduction-band bottom.", "At a charge of +3, it has 7 O at 2.29 to 2.55 Å, and one La atom has moved 0.8 Å away from it. At a charge of +2, with one unpaired electron and 78% of the atoms' spin on one W, it has 7 O at 2.29 to 2.62 Å. At a charge of 0, with one unpaired electron and 81% of the atoms' spin on one W, it has 7 O at 2.29 to 2.65 Å.", "At a charge of +1, DD-RSH-CAM leaves a force of 1.2 eV/Å, net of any in the perfect cell, on an atom of a localised state that misses being stable by 0.14 eV, so that state might gain up to some tenths of an eV by relaxing.", "The remaining notes are on the crystal's structure and ground state.", "The crystal lies 7 meV per atom above another structure of this formula, one from the Materials Project in space group P2_12_12_1 too but with its atoms arranged differently."], "on_the_method": {"known_error": "This sort of defect wasn't checked systematically, but donors' levels deeper than 0.1 eV were 0.4 eV from measured ones on average, and anion vacancies' 0.2 eV."}}, "run_times": {"this_property": ["Our DFT code, r²SCAN DFPT permittivity and Born charges with their ground state (72 atoms, 12 k-points, further k-points of its own for the field's response): 7 s on one H100 GPU.", "Our DFT code, RPA@r²SCAN dielectric matrix at one q-point with its ground state (72 atoms, 1 k-point, 4,173 empty bands, 100 eV screening cutoff): 6.9 min on 16 vCPUs (AMD EPYC).", "Our DFT code, DD-RSH-CAM single point (72 atoms, 4 k-points): 4.8 min on 32 vCPUs (AMD EPYC).", "Our DFT code, DD-RSH-CAM's screened stand-in single point with band energies (72 atoms, 4 k-points, bands at 5 k-points): 11 min on 32 vCPUs (AMD EPYC).", "Our DFT code, r²SCAN single point (72 atoms, 12 k-points): 78 s on 4 vCPUs (Intel Xeon Platinum 8259CL).", "Our DFT code, HSE06 single point with band energies (72 atoms, 4 k-points, bands at 5 k-points): 13 min on 32 vCPUs (AMD EPYC).", "Our DFT code, r²SCAN single point with band energies (72 atoms, 24 k-points, bands at 4 k-points): 2.6 min on 4 vCPUs (Intel Xeon 6975P-C).", "Our DFT code, r²SCAN DFPT Γ-point phonons, permittivity and Born charges with their ground state (72 atoms, 12 k-points, further k-points of its own for the field's response): 10 min on 16 vCPUs (AMD EPYC).", "pydefect, finite-size charge corrections, 19 runs: 2 to 4 s each on 4 vCPUs, summing to 49 s.", "Its runs, timed or not, include those on the perfect crystal, and the semilocal search for the defect's structures."]}}